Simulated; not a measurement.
{"formula": "AgTeO2(NO3)", "space_group": "Pbcn", "property": "Bader charges", "method": {"name": "r²SCAN, with Bader's analysis of the density", "program": "our DFT code", "known_error": "In our tests on over 100 crystals, our DFT code's and VASP's mean charges of an element differed by 0.01 e in the median, and by about 0.3 e at most, in perchlorates, where our DFT code's match a calculation with all the electrons."}, "notes": ["Sites are numbered by element in the order of the structure's list, and are given only where an element's atoms differ by 0.05 e or more.", "A Bader charge is not an oxidation state: in a salt it's usually smaller, and in an alloy it also counts how the atoms share the space.", "Our own script averages the atoms' charges, and gives any maximum of the density on a bond between two like atoms of a non-metal or metalloid to those atoms.", "The values leave out spin–orbit coupling.", "The remaining notes are on the crystal's structure and ground state.", "r²SCAN puts Cu's and Ag's filled d levels too high, so such a compound's gap is typically 0.8 to 1.5 eV too narrow, and can close."], "structure": {"cell": {"a": 5.561, "b": 14.187, "c": 5.316}, "sites": [["Ag", "4c", 0, 0.1168, 0.25], ["N", "4c", 0, 0.7567, 0.25], ["Te", "4c", 0, 0.4381, 0.25], ["O", "4c", 0, 0.846, 0.25], ["O", "8d", 0.144, 0.2864, 0.6113], ["O", "8d", 0.2056, 0.4772, 0.9369]], "relaxed_in": "r²SCAN", "starting_structure": "a measured one from the Crystallography Open Database"}, "values": {"mean_charges_e": {"Ag": 0.79, "N": 0.89, "Te": 2.43, "O": -0.82}, "charges_of_unlike_sites_e": {"O1": -0.59, "O2": -0.58, "O3": -1.18}, "mean_basin_volumes_Å3": {"Ag": 18.4, "N": 5.1, "Te": 16.7, "O": 12.9}}, "ground_state": {"method": "r²SCAN", "program": "our DFT code", "energy_above_hull_meV_per_atom": 15, "magnetic_order": "none"}, "run_times": {"this_property": ["Our DFT code, r²SCAN single point with Bader charges (32 atoms, 100 k-points): 18 s on 16 vCPUs (AMD EPYC)."]}}